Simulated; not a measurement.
{"series": "Knocking atoms off hydroxylated monoclinic HfO₂(-111), with 2.3 terminal OH and 2.3 bridging OH per nm², then modified (OH replaced by F: 6 in the cell, or 4.6 per nm²), along the normal", "what_changes": "the kicked atoms", "about": "These values are gathered from the members' own records, and the series may have further members that aren't given here. A pair of members is compared in the methods that have both. The methods disagree on it if two put it in opposite orders, each by more than any stated margin, and it's otherwise too close to tell if one is within that margin. Signs are counted likewise. A percentage is null where the mean size is within the margin. Agreement between methods doesn't show that they're right.", "quantities": [{"quantity": "the least kick that takes it off, in eV", "methods_and_checks": ["Molecular dynamics in r²SCAN in VASP, on few k-points, with each threshold found to within 3%. Where surfaces are compared, each has one site, chosen for its few bonds to the host, and beside a foreign atom if any is. It needn't be the easiest site. A group's atoms all get the same velocity, and the threshold for a recoil of just one of them could be quite different. A sample was searched again in other functionals. Three thresholds in r²SCAN were checked against electron-beam damage. A threshold's largest part is the energy to free an atom, which was checked by 24 elements' cohesive energies, without zero-point or spin–orbit terms. In r²SCAN those are a mean of 0.36 eV (6%) off, and the differences between elements 0.51 eV (25%), of which 94% have the right sign. The three thresholds meet the marks that were set beforehand, and those differences miss theirs, of 20%. Neither check has a surface of this sort, so it's unchecked."], "members": [{"member": "Hf from atom 65, with 7 bonds to F and O", "note": "HfF₂O leaves. Its own record lists doubts.", "r²SCAN": 22.7}, {"member": "HfF from atom 65, with 7 bonds to F, Hf and O", "note": "HfF₂O leaves. After a weaker kick it comes back while moving fast sideways, and might then bounce off. Its own record lists doubts.", "r²SCAN": 18.7}]}, {"quantity": "the frozen removal energy, in eV", "methods_and_checks": ["In VASP, on few k-points. The energy to take the kicked atoms far away with every atom frozen, theirs and the slab's, as single points on the r²SCAN structure. The slab and the free atoms are each neutral, and each the lowest that a few starting spins led to. The other methods start from r²SCAN's electronic states, and only rVV10 has long-range dispersion. Nothing relaxes, so it's more than a desorption energy. It can't be measured."], "members": [{"member": "Hf from atom 65, with 7 bonds to F and O", "note": "Its own record lists doubts.", "r²SCAN": 25.67, "r²SCAN+rVV10": 26.01, "PBEsol": 25.62, "RPBE": 23.25, "HSE06": 25.67}, {"member": "HfF from atom 65, with 7 bonds to F, Hf and O", "note": "Its own record lists doubts.", "r²SCAN": 22.21, "r²SCAN+rVV10": 22.61, "PBEsol": 21.79, "RPBE": 19.4, "HSE06": 22.19}], "agreement": {"margin": 0.1, "all methods": {"on_each_member's_sign": {"agree": 2, "disagree": 0}, "on_each_pair's_order": {"agree": 1, "disagree": 0}}, "r²SCAN+rVV10 against r²SCAN": {"on_each_member's_sign": {"agree": 2, "disagree": 0}, "on_each_pair's_order": {"agree": 1, "disagree": 0}, "mean_difference": 0.37, "mean_absolute_difference_as_percent_of_the_mean_size": 1.5, "mean_absolute_difference_in_changes_between_members_as_percent_of_their_mean_size": 1.7}, "PBEsol against r²SCAN": {"on_each_member's_sign": {"agree": 2, "disagree": 0}, "on_each_pair's_order": {"agree": 1, "disagree": 0}, "mean_difference": -0.235, "mean_absolute_difference_as_percent_of_the_mean_size": 1.0, "mean_absolute_difference_in_changes_between_members_as_percent_of_their_mean_size": 10.7}, "RPBE against r²SCAN": {"on_each_member's_sign": {"agree": 2, "disagree": 0}, "on_each_pair's_order": {"agree": 1, "disagree": 0}, "mean_difference": -2.62, "mean_absolute_difference_as_percent_of_the_mean_size": 10.9, "mean_absolute_difference_in_changes_between_members_as_percent_of_their_mean_size": 11.3}, "HSE06 against r²SCAN": {"on_each_member's_sign": {"agree": 2, "disagree": 0}, "on_each_pair's_order": {"agree": 1, "disagree": 0}, "mean_difference": -0.01, "mean_absolute_difference_as_percent_of_the_mean_size": 0.0, "mean_absolute_difference_in_changes_between_members_as_percent_of_their_mean_size": 0.6}}}]}